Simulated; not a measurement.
{"material": "Fm-3m Ac(111) on Pmmn TaNi₃(010)", "family": "joints between two conductors", "design": {"substrate": "TaNi3", "film": "Ac", "fit": 1}, "method": "One abrupt interface between two stoichiometric slabs in vacuum, at 0 K, with the film strained to the substrate. Indices are on the axes of each space group's standard setting. Each crystal was relaxed beforehand in r²SCAN+rVV10 in VASP. The learned potential PET-MAD ranked its faces and endings, and with D3 chose the arrangement, and but for magnetic metals and some other magnets set the film's thinning and inner displacements and each slab's far face, which DFT holds as they are. r²SCAN+rVV10 in our DFT code (PAW, 480 eV, dipole correction) relaxed up to 6 Å on each side of the interface, and the same atoms of each slab alone, for up to three pairs of endings. The values are those of the pair with the highest work of separation less the cost of its two cuts, which is the potential's less what the bare slabs gain in DFT.", "check_against_measurements": {"summary": "The works were compared with published values for 30 pairs. The 6 pairs of solid elements, whose values rest on estimated surface energies, were 0.27 J/m² off (root mean square), but the 24 of a metal on a carbide, nitride or boride, mostly measured as liquid drops and then raised by 28% (the median by which the solid metals' calculated surface energies exceed their liquids' measured surface tensions), were 1.3 J/m² too high on average, and their differences hardly beat predicting none (1.15 against 1.26 J/m²). The work functions of 41 faces, nearly all of elements, were 0.31 eV off, and 0.11 eV too low on average. Works between other compounds, and the distance, are unchecked. About a fifth of the library was added after this comparison: most of its magnets, ordered alloys and semimetals, every crystal of over 24 atoms, and those with Pr, Nd or a noble gas.", "properties": {"work of separation": {"bar": "missed, with an error in a change of 1.18 J/m², against a bar of 0.45 and 1.44 for predicting no change", "least_change_taken_as_resolved": "1.45 J/m²"}, "contact potential": {"bar": "missed, with an error in a change of 0.41 eV, against a bar of 0.30 and 0.82 for predicting no change", "least_change_taken_as_resolved": "0.45 eV"}}}, "warnings": ["Nothing tests how far the two crystals would react in time, or whether this interface could be grown. Other faces, endings or oxygen contents can give very different values."], "caution": "Some of these results are doubtful; see the notes after them.", "substrate": {"formula": "TaNi3", "space_group": "Pmmn", "lattice_lengths_A": [4.198, 5.043, 4.493], "face": "(010)", "cells_in_the_ending": 1, "outer_planes_before_relaxing": "Ni₂, TaNi at 1.3 Å, Ni₂ at 2.5 Å", "on_the_relaxed_bare_face": "each element's outermost atom lies at a depth of 0.0 Å for Ni and 1.2 Å for Ta", "bare_work_function_eV": 4.77}, "film": {"formula": "Ac", "space_group": "Fm-3m", "lattice_lengths_A": [5.657, 5.657, 5.657], "face": "(111)", "cells_in_the_ending": 1, "outer_planes_before_relaxing": "Ac, Ac at 3.3 Å", "note": "The lattice lengths are the unstrained crystal's, and the bare levels the strained film's.", "bare_work_function_eV": 3.16}, "fit": "4 cells of Ac(111) on 3 of TaNi₃(010), with [10-1] along [100], in 56.6 Å² and 76 atoms; the film is strained by +5.0% and −2.7% in the plane and −0.7% along its normal", "values": {"work_of_separation_J_per_m2": 3.57, "shortest_distance_across_A": 2.56, "contact_potential_eV": -1.61}, "standard_errors": {}, "definitions": {"work_of_separation_J_per_m2": "The energy to part the interface into two relaxed slabs, with the film still strained.", "shortest_distance_across_A": "The shortest distance between an atom of the substrate and one of the film.", "contact_potential_eV": "The film's work function less the substrate's, on the bare faces that join."}, "search": ["the learned potential PET-MAD, with D3's dispersion, relaxed 48 placings of 3 pairs of endings, and has a work of separation of 3.73 J/m² for this one", "TaNi₃ ends, before relaxing and in one cell of its face, in Ni₂, TaNi at 1.3 Å, Ni₂ at 2.5 Å"], "other_endings": ["in the same DFT with TaNi₃ ending in Ni, TaNi at 1.3 Å, Ni₂ at 2.5 Å (the cut goes through a plane of Ni₂, and leaves it partly filled, with Ni), which ranks 0.62 J/m² behind: contact potential −1.26 eV and work of separation 3.20 J/m², with a bare work function of 4.42 eV for TaNi₃ and Ac–Ni nearest across (its joined cell's furthest atom, of Ac, moved 0.78 Å; less sure, for a rearranged bare slab)", "in the same DFT with TaNi₃ ending in TaNi, Ni₂ at 1.3 Å, TaNi at 2.5 Å, which ranks 0.86 J/m² behind: contact potential −0.71 eV and work of separation 2.71 J/m², with a bare work function of 3.87 eV for TaNi₃ and Ac–Ni nearest across (its joined cell's furthest atom, of Ac, moved 1.81 Å; less sure, for a rearranged joined cell and a rearranged bare slab)"], "bonding": "shortest distance across 2.56 Å (Ac–Ni, the film's atom first); contacts within 1.17 times their covalent radii and 0.7 Å of both atoms' shortest: Ac–Ni 24.7 per nm² at 2.56–3.24 Å", "structure": {"cell_A": [[4.198, 0.0, 0.0], [0.0, 13.478, 0.0], [0.0, 0.0, 35.84]], "symbols": "Ta Ni Ni Ni Ta Ni Ni Ni Ta Ni Ni Ni Ta Ni Ni Ni Ta Ni Ni Ni Ta Ni Ni Ni Ta Ni Ni Ni Ta Ni Ni Ni Ta Ni Ni Ni Ta Ni Ni Ni Ta Ni Ni Ni Ta Ni Ni Ni Ta Ni Ni Ni Ta Ni Ni Ni Ta Ni Ni Ni Ac Ac Ac Ac Ac Ac Ac Ac Ac Ac Ac Ac Ac Ac Ac Ac", "substrate_atoms": 60, "positions_from_the_learned_potential_A": [[2.1, 3.85, 6.68], [4.2, 0.77, 6.57], [2.1, 1.55, 7.76], [4.2, 2.94, 7.77], [4.19, 0.68, 9.03], [2.1, 3.68, 9.05], [4.2, 2.96, 10.31], [2.1, 1.54, 10.33], [2.1, 3.82, 11.58], [0.0, 0.81, 11.58], [2.11, 1.52, 12.84], [0.0, 2.95, 12.83], [0.03, 0.67, 14.14], [2.09, 3.66, 14.07], [0.0, 2.93, 15.3], [2.13, 1.51, 15.37], [2.1, 3.84, 16.54], [0.13, 0.79, 16.75], [2.32, 1.69, 17.81], [0.12, 3.06, 17.75], [2.1, 8.34, 6.68], [4.2, 5.26, 6.57], [2.1, 6.04, 7.76], [4.2, 7.43, 7.77], [4.19, 5.17, 9.03], [2.1, 8.18, 9.05], [4.2, 7.45, 10.31], [2.1, 6.03, 10.33], [2.1, 8.31, 11.58], [0.0, 5.31, 11.58], [2.09, 6.03, 12.82], [4.19, 7.46, 12.83], [4.17, 5.16, 14.09], [2.09, 8.19, 14.06], [4.15, 7.44, 15.3], [2.05, 6.04, 15.3], [2.0, 8.31, 16.52], [4.09, 5.31, 16.64], [1.78, 6.12, 17.78], [3.89, 7.41, 17.79], [2.1, 12.84, 6.68], [4.2, 9.75, 6.57], [2.1, 10.54, 7.76], [4.2, 11.92, 7.77], [4.19, 9.67, 9.03], [2.1, 12.67, 9.05], [4.2, 11.95, 10.31], [2.1, 10.53, 10.33], [2.1, 12.8, 11.58], [0.0, 9.8, 11.58], [2.1, 10.53, 12.83], [0.01, 11.95, 12.86], [0.0, 9.69, 14.14], [2.13, 12.67, 14.13], [0.05, 11.96, 15.39], [2.12, 10.55, 15.37], [2.21, 12.81, 16.69], [0.0, 9.79, 16.73], [2.2, 10.46, 17.85], [0.2, 11.92, 17.92], [2.96, 3.12, 29.27], [0.87, 2.11, 26.2], [2.89, 1.48, 23.03], [3.19, 4.86, 19.72], [0.86, 13.23, 29.27], [2.97, 12.22, 26.2], [0.77, 11.52, 23.17], [0.57, 1.34, 19.85], [2.96, 9.86, 29.27], [0.87, 8.85, 26.2], [2.98, 8.16, 23.02], [2.76, 11.81, 20.12], [0.86, 6.49, 29.27], [2.97, 5.48, 26.2], [0.9, 4.83, 22.98], [1.07, 8.48, 19.79]], "relaxed_positions_A": [[2.1, 3.85, 6.68], [4.2, 0.77, 6.57], [2.1, 1.55, 7.76], [4.2, 2.94, 7.77], [4.19, 0.68, 9.03], [2.1, 3.68, 9.05], [4.2, 2.96, 10.31], [2.1, 1.54, 10.33], [2.1, 3.82, 11.58], [0.0, 0.81, 11.58], [2.1, 1.52, 12.85], [-0.0, 2.94, 12.83], [0.01, 0.67, 14.14], [2.1, 3.66, 14.09], [-0.01, 2.92, 15.31], [2.11, 1.52, 15.38], [2.08, 3.85, 16.56], [0.06, 0.78, 16.75], [2.2, 1.66, 17.83], [0.03, 3.04, 17.75], [2.1, 8.34, 6.68], [4.2, 5.26, 6.57], [2.1, 6.04, 7.76], [4.2, 7.43, 7.77], [4.19, 5.17, 9.03], [2.1, 8.18, 9.05], [4.2, 7.45, 10.31], [2.1, 6.03, 10.33], [2.1, 8.31, 11.58], [0.0, 5.31, 11.58], [2.09, 6.03, 12.83], [4.2, 7.45, 12.84], [4.19, 5.15, 14.1], [2.1, 8.2, 14.07], [4.17, 7.44, 15.3], [2.08, 6.04, 15.31], [2.05, 8.35, 16.54], [4.13, 5.29, 16.66], [1.87, 6.14, 17.78], [4.0, 7.38, 17.7], [2.1, 12.84, 6.68], [4.2, 9.75, 6.57], [2.1, 10.54, 7.76], [4.2, 11.92, 7.77], [4.19, 9.67, 9.03], [2.1, 12.67, 9.05], [4.2, 11.95, 10.31], [2.1, 10.53, 10.33], [2.1, 12.8, 11.58], [0.0, 9.8, 11.58], [2.1, 10.53, 12.84], [0.0, 11.95, 12.87], [0.0, 9.68, 14.14], [2.11, 12.67, 14.14], [0.03, 11.95, 15.41], [2.11, 10.56, 15.36], [2.16, 12.8, 16.7], [0.02, 9.83, 16.72], [2.19, 10.49, 17.87], [0.14, 11.92, 17.99], [2.67, 2.78, 29.57], [0.57, 1.76, 26.5], [2.65, 0.87, 23.25], [3.36, 5.0, 19.68], [0.57, 12.89, 29.57], [2.67, 11.87, 26.5], [0.54, 10.88, 23.32], [0.35, 1.36, 19.82], [2.67, 9.52, 29.57], [0.57, 8.5, 26.5], [2.62, 7.56, 23.21], [2.49, 11.92, 20.22], [0.57, 6.15, 29.57], [2.67, 5.13, 26.5], [0.64, 4.2, 23.31], [0.53, 8.8, 19.71]], "largest_force_eV_per_A": 0.076}, "notes_on_the_results": {"warnings": ["The joined cell has rearranged, moving an atom of Ac in Ac by 2.0 Å, and another search could end elsewhere.", "Alone, the slab of Ac has rearranged, moving an atom of Ac by 1.4 Å. Its bare levels are that slab's, and the work is measured against it."]}, "run_times": ["structure search with the learned potential PET-MAD and D3 (76 atoms): 215 s on 16 vCPUs (AMD EPYC).", "r²SCAN+rVV10 relaxation of a slab in our DFT code, 6 runs (16 to 76 atoms): 78 to 4,225 s each on 16 vCPUs (AMD EPYC, Intel Xeon).", "r²SCAN+rVV10 single point of a slab in our DFT code, 4 runs (16 to 76 atoms): 151 to 4,850 s each on 16 vCPUs (AMD EPYC, Intel Xeon).", "r²SCAN+rVV10 relaxation of a slab in our DFT code, 3 runs (60 atoms): 81 to 106 s each on 16 vCPUs (AMD EPYC, Intel Xeon).", "r²SCAN+rVV10 single point of a slab in our DFT code, 3 runs (60 atoms): 123 to 159 s each on 16 vCPUs (AMD EPYC, Intel Xeon)."]}